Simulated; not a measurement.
{"formula": "BaSnTe2", "space_group": "P4/mmm", "property": "Bader charges", "method": {"name": "r²SCAN+rVV10, with Bader's analysis of the density", "program": "our DFT code", "known_error": "In our tests on over 100 crystals, our DFT code's and VASP's mean charges of an element differed by 0.01 e in the median, and by about 0.3 e at most, in perchlorates, where our DFT code's match a calculation with all the electrons."}, "notes": ["Sites are numbered by element in the order of the structure's list, and are given only where an element's atoms differ by 0.05 e or more.", "A Bader charge is not an oxidation state: in a salt it's usually smaller, and in an alloy it also counts how the atoms share the space.", "Our own script averages the atoms' charges, and gives any maximum of the density on a bond between two like atoms of a non-metal or metalloid to those atoms.", "The values leave out spin–orbit coupling.", "The remaining notes are on the crystal's structure and ground state.", "Without spin–orbit coupling, a narrow gap in r²SCAN+rVV10 of a compound of Sb, Te, Hg or Tl can be too wide as well as too narrow.", "With spin–orbit coupling a gap in r²SCAN+rVV10 is usually too narrow, so it needn't be nearer the real one than the gap without."], "values": {"mean_charges_e": {"Ba": 1.37, "Sn": 0.72, "Te": -1.04}, "charges_of_unlike_sites_e": {"Te1": -0.94, "Te2": -1.15}, "mean_basin_volumes_Å3": {"Ba": 27.5, "Sn": 30.3, "Te": 47.1}}, "structure": {"cell": {"a": 4.753, "c": 6.727}, "sites": [["Ba", "1a", 0, 0, 0], ["Sn", "1d", 0.5, 0.5, 0.5], ["Te", "1b", 0, 0, 0.5], ["Te", "1c", 0.5, 0.5, 0]], "relaxed_in": "r²SCAN+rVV10", "starting_structure": "a calculated one from the Open Quantum Materials Database"}, "ground_state": {"method": "r²SCAN+rVV10", "program": "our DFT code", "energy_above_hull_meV_per_atom": 97, "magnetic_order": "none"}, "notes_on_the_results": {"notes": ["The remaining notes are on the crystal's structure and ground state.", "Another structure of this formula, one built by analogy with a form of BaSnS₂, in space group P2_1/c, lies 72 meV per atom below the crystal."]}, "run_times": {"this_property": ["Our DFT code, r²SCAN+rVV10 single point with Bader charges (4 atoms, 256 k-points): 14 s on 4 vCPUs (Intel Xeon)."]}}